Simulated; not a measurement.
{"material": "amorphous Y₇₉Al₁₆La₅ oxide", "family": "amorphous high-κ oxides", "design": {"base": "Y", "second": "Al", "second_percent": 16, "third": "La", "third_percent": 5, "fourth": null, "fourth_percent": 0, "nitrogen": 0}, "nominal_atomic_percent": {"Al": 6.4, "La": 2.0, "O": 60.0, "Y": 31.6}, "method": "The learned potential PET-MAD-S 1.6 cooled 6 melts of about 100 atoms (starting temperature 3400 to 4100 K) at 74 to 240 K/ps, with its pressure corrected to DFT's, to 45% of their starting temperature, and then to 300 K in a few ps. r²SCAN+rVV10 then relaxed each glass's atoms and volume at 0 K. Springs kept the hot anions from pairing. So fast a quench leaves more disorder than a real glass has, and the composition may really crystallise or unmix. VASP then calculated the cells in r²SCAN+rVV10 at one k-point, without spin. A learned potential proposes how the ions follow a strain or a field, and directions in which it slides are pinned. That can leave one cell's modulus a fifth too high. The moduli are Voigt's averages, an upper bound. Neighbours are counted within 1.32 times the cation's usual distance to its three nearest anions, and their means are over the cations. The mean bond length averages each kind of bond's median. The formation energy is from the elements' crystals and molecules, with no correction. The electrons' responses are plain r²SCAN's. The spectrum is of independent electrons on a finer mesh, with the empty bands raised by HSE06's shift. Tauc's line is fitted where α is 30,000 to 200,000 per cm, and no gap is given where it ends well below the cells' lowest transitions. The index is at 633 nm, from ε∞ in a finite field, with that spectrum's dispersion.", "check_against_measurements": {"summary": "Against measurements on dense films and bulk glasses of oxides and oxynitrides, this method's mean error, and its root-mean-square error in a change, were: density 1% low and 5% (45 cases); Young's modulus 18% low and 21% (29 cases); index 1% high and 3% (34 cases); dielectric constant κ 3% low and 37% (76 cases); Tauc gap 13% low and 23% (31 cases, and 1 with no value). Over amorphous materials of all sorts, they were 1% high and 2% for 50 bond lengths, and 1% high and 13% for 53 coordination numbers. No formation energy or thermal conductivity was compared.", "properties": {"density": {"bar": "met", "least_change_taken_as_resolved": "12%"}, "Young's modulus": {"bar": "missed, with an error in a change of 21% (23% among films), against a bar of 11% and 64% for predicting no change", "least_change_taken_as_resolved": "26%"}, "refractive index": {"bar": "missed, with an error in a change of 4.1% among films, against a bar of 3.5% and 19% for predicting no change", "least_change_taken_as_resolved": "7%"}, "dielectric constant κ": {"bar": "missed, with an error in a change of 37% (45% among films), against a bar of 15% and 90% for predicting no change", "least_change_taken_as_resolved": "57%"}, "Tauc gap": {"bar": "missed, with an error in a change of 23%, against a bar of 9% and 39% for predicting no change", "least_change_taken_as_resolved": "26%"}, "mean bond length": {"bar": "missed, with an error in a change of 2.7% among films, against a bar of 2% and 22% for predicting no change", "least_change_taken_as_resolved": "4%"}, "mean coordination number": {"bar": "missed, with an error in a change of 13% (15% among films), against a bar of 10% and 69% for predicting no change", "least_change_taken_as_resolved": "17%"}}}, "density_g_per_cm3": {"mean": 4.973, "standard_error": 0.024, "cells": 6}, "youngs_modulus_gpa": {"mean": 110.886, "standard_error": 4.492, "cells": 6}, "refractive_index": {"mean": 1.955, "standard_error": 0.005, "cells": 4}, "static_dielectric_constant": {"mean": 17.459, "standard_error": 0.271, "cells": 4}, "tauc_gap_ev": {"mean": 5.358, "standard_error": 0.042, "cells": 4}, "mean_coordination": {"mean": 5.883, "standard_error": 0.044, "cells": 6}, "mean_bond_length_angstrom": {"mean": 2.246, "standard_error": 0.003, "cells": 6}, "formation_energy_ev_per_atom": {"mean": -3.727, "standard_error": 0.003, "cells": 6}, "neighbours": {"Al": {"O": {"number": 4.132, "median_distance_angstrom": 1.767}}, "La": {"O": {"number": 6.917, "median_distance_angstrom": 2.525}}, "O": {"Al": {"number": 0.436, "median_distance_angstrom": 1.767}, "La": {"number": 0.231, "median_distance_angstrom": 2.525}, "Y": {"number": 3.256, "median_distance_angstrom": 2.29}}, "Y": {"O": {"number": 6.168, "median_distance_angstrom": 2.29}}}, "spectrum": {"note": "Near and below the gap it includes the defect states that so fast a quench leaves.", "photon_energy_ev": [4.4, 4.9, 5.4, 5.9, 6.4, 6.9, 7.4, 7.9, 8.4], "epsilon_2": [0.0, 0.0, 0.034, 0.303, 0.94, 1.953, 2.958, 3.678, 4.352]}, "notes_on_the_results": {"remarks": ["1 of the 6 melts showed Bragg peaks at first, and ended amorphous only when cooled again, faster.", "HSE06's highest filled and lowest empty levels at Γ, which may be a defect's, lie 5.40, 5.24, 5.14, 5.19 eV apart in the cells. It puts the six levels on each side of the gap 1.09 eV further apart, on average, than r²SCAN does.", "Tauc's line is fitted to the cells' mean r²SCAN spectrum of independent electrons, raised by that much, where α is 30,000 to 200,000 cm⁻¹. α first reaches 10,000 cm⁻¹ at 5.55 eV and 100,000 cm⁻¹ at 6.30 eV.", "The cells' own indices are 1.951, 1.970, 1.952, 1.948, and those cells' mean density is 4.978 g/cm³."]}, "run_times": ["melt and quench on the learned potential PET-MAD-S 1.6 (with VASP's single points, to correct its pressure), 6 runs (100 atoms): 5,866 to 11,012 s each on 4 vCPUs (AMD EPYC, Intel Xeon).", "r²SCAN+rVV10 relaxation in VASP, 6 runs (100 atoms): 335 to 935 s each on 16 vCPUs (AMD EPYC).", "r²SCAN response to a field in VASP, 4 runs (100 atoms): 2,368 to 3,980 s each on 16 vCPUs (AMD EPYC).", "r²SCAN+rVV10 force constants in VASP, 4 runs (100 atoms): 548 to 863 s each on 16 vCPUs (AMD EPYC).", "r²SCAN+rVV10 elastic constants in VASP, 6 runs (100 atoms): 775 to 1,600 s each on 16 vCPUs (AMD EPYC, Intel Xeon).", "HSE06 levels in VASP, 4 runs (100 atoms): 272 to 482 s each on 16 vCPUs (AMD EPYC, Intel Xeon).", "r²SCAN optical spectrum in VASP, 4 runs (100 atoms): 617 to 1,593 s each on 16 vCPUs (AMD EPYC, Intel Xeon)."]}